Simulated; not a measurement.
{"series": "Ag in place of Zn at the dislocations of ZnO", "what_changes": "the dislocation", "about": "These values are gathered from the members' own records, and the series may have further members that aren't given here. A pair of members is compared in the methods that have both. The methods disagree on it if two put it in opposite orders, each by more than any stated margin, and it's otherwise too close to tell if one is within that margin. Signs are counted likewise. A percentage is null where the mean size is within the margin. Agreement between methods doesn't show that they're right.", "quantities": [{"quantity": "the binding energy at the best place found, with the Fermi level at mid-gap unless a note says otherwise, in eV (positive for attraction)", "methods_and_checks": ["Plane-wave PAW DFT, on periodic arrays of dislocations 1 to 4 nm apart. r²SCAN relaxed the structures, and the other methods are single points. This kind of calculation missed its small check against measurements. In Si, r²SCAN binds neutral O 44% and neutral B 90% more strongly than measured, and neutral Au 53% more weakly, though measurements average over sites. A weaker check of sites, mostly against images of nitride alloys, passed with 9 of 10: in eight cases in GaN, AlN and diamond (four from one experiment) r²SCAN puts the solute on the observed side of the core, as its size alone would, and in GaN it picks the dislocation that gathers more Al, but not the one that gathers more Mg. Binding energies in other hosts, and the charge levels, are unchecked."], "members": [{"member": "perfect basal screw dislocation (shuffle set)", "note": "Its charge is 0 at the core and −1 in the perfect crystal.", "r²SCAN": 0.95, "HSE06": 0.98, "dielectric-dependent r²SCAN hybrid": 0.97}, {"member": "threading edge (a-type) dislocation (8 ring)", "note": "Its charge is 0 at the core and −1 in the perfect crystal.", "r²SCAN": 1.22, "HSE06": 1.34, "dielectric-dependent r²SCAN hybrid": 1.37}, {"member": "threading screw (c-type) dislocation", "note": "Its charge is 0 at the core and −1 in the perfect crystal.", "r²SCAN": 1.51, "HSE06": 1.56, "dielectric-dependent r²SCAN hybrid": 1.58}, {"member": "threading mixed (a+c) dislocation", "note": "Its charge is 0 at the core and −1 in the perfect crystal. Its record lists doubts."}]}]}